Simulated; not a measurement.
{"formula": "Ta6MoFe", "space_group": "I4/mmm", "property": "relaxed structure and formation energy", "method": {"name": "r²SCAN", "program": "dft", "known_error": "On magnetic metals in our tests, it missed measured formation enthalpies by 0.08 eV per atom and volumes by 2% on average. Its competing phases and elements may have used any of our builds. Put on one zero, their energies agreed within 0.13 meV per atom in nine of ten, but about one magnetic run in fifty ended in another state."}, "notes": ["A learned potential took the relaxation's first steps, and DFT finished it. No distortion of lower symmetry was looked for, except any that an order of spins or orbitals brings, so the crystal may be unstable against one.", "The values with spin–orbit coupling rest on a further run, with no atom moved and the spins started along c. All the others leave it out.", "The hull is built from a list of measured and predicted phases of these elements, in the same method. Most of those were relaxed by a learned potential and then loosely by DFT, which in a few left the potential's cell as it was.", "In our tests the cohesive energies of 22 transition metals missed by 0.4 eV per atom on average, and a compound carries its elements' errors in proportion.", "The states at the Fermi level are averaged over about 0.1 eV.", "A label such as Ta1 counts that element's sites, in the structure's order.", "The formation energy is relative to bcc Ta, bcc Mo and ferromagnetic bcc Fe.", "Our list of phases has no other structure of this formula, so none was compared.", "r²SCAN puts the magnetic metals Cr, Fe and Co too low in energy beside many of their compounds, so one that has been made can seem unstable, most of all where that element is among its competing phases. In our tests, the formation energies of CoSb, Co₂P, Zr₂Co, HfCo₂, FeGe, FeSi and Cr₃Si lay about 0.1 to 0.2 eV per atom above measured ones, but those of Pt's alloys with Cr or Fe (CrPt₃, FePt, FePt₃ and Fe₃Pt) lay about as far below.", "r²SCAN can give a metal moments that are too large, or that the real one lacks, and can choose the wrong order."], "structure": {"cell": {"a": 4.509, "c": 13.221}, "sites": [["Ta", "4e", 0, 0, 0.2496], ["Ta", "8g", 0, 0.5, 0.1176], ["Mo", "2a", 0, 0, 0], ["Fe", "2b", 0, 0, 0.5]], "relaxed_in": "r²SCAN", "before_relaxation": {"source": "a calculated one from the Alexandria database", "space_group": "I4/mmm", "cell": {"a": 4.531, "c": 13.207}, "sites": [["Ta", "4e", 0, 0, 0.2495], ["Ta", "8g", 0, 0.5, 0.1184], ["Mo", "2a", 0, 0, 0], ["Fe", "2b", 0, 0, 0.5]]}}, "values": {"formation_energy_eV_per_atom": -0.052, "energy_above_hull_meV_per_atom": 37, "cohesive_energy_eV_per_atom": 7.31, "band_gap_eV": 0.0, "states_at_fermi_level_per_eV_per_atom": 0.68, "unenhanced_sommerfeld_coefficient_mJ_per_K2_per_mol_of_atoms": 1.61, "density_g_per_cm3": 15.29, "volume_Å3_per_atom": 16.8, "magnetic_order": "antiferromagnetic", "kind_of_order_is_decided_in_this_method": true, "net_moment_μB_per_formula_unit": 0.0, "formation_energy_with_spin_orbit_eV_per_atom": -0.059, "band_gap_with_spin_orbit_eV": 0.0, "states_at_fermi_level_with_spin_orbit_per_eV_per_atom": 0.71, "dimensions_of_bonding": 3, "is_polar": false, "nearest_neighbours_Å": {"Ta–Fe": 2.74, "Ta–Mo": 2.74, "Ta–Ta": 2.85}, "neighbours": {"Ta1": "12 Ta (4 at 2.85, 4 at 2.86 and 4 at 3.19 Å), 1 Mo at 3.30 Å and 1 Fe at 3.31 Å", "Ta2": "2 Mo at 2.74 Å, 2 Fe at 2.74 Å and 10 Ta at 2.85 to 3.50 Å", "Mo": "10 Ta (8 at 2.74 and 2 at 3.30 Å) and 4 Fe at 3.19 Å", "Fe": "10 Ta (8 at 2.74 and 2 at 3.31 Å) and 4 Mo at 3.19 Å"}, "lowest_mixture_of_other_formulas": [{"formula": "Ta5Mo2", "space_group": "C2/m", "share_of_atoms": 0.438, "formation_energy_eV_per_atom": -0.141, "structure_is_from": "Alexandria"}, {"formula": "Ta", "space_group": "P-42_1m", "share_of_atoms": 0.292, "formation_energy_eV_per_atom": -0.01, "lies_below_the_elements_reference": true, "structure_is_from": "the Materials Project"}, {"formula": "Ta7Fe6", "space_group": "R-3m", "share_of_atoms": 0.271, "formation_energy_eV_per_atom": -0.089, "structure_is_from": "the Materials Project"}], "energy_above_that_mixture_meV_per_atom": 37}, "notes_on_the_results": {"notes": ["The relaxed crystal is itself among the listed phases, one from Alexandria."]}, "run_times": {"relaxation_and_ground_state": ["The learned potential PET-OMat, first guess at the structure, which DFT may not use (8 atoms): 7 s on 4 vCPUs (AMD EPYC).", "r²SCAN single point, 13 runs: from 5 s (8 atoms, 400 k-points, light settings) to 2.1 min (16 atoms, 144 k-points, spin-polarised, light settings) on 4 vCPUs, summing to 8.2 min.", "r²SCAN single point (16 atoms, 400 k-points, spin-polarised): 26 s on 16 vCPUs (AMD EPYC).", "r²SCAN relaxation (8 atoms, 256 k-points, spin-polarised, 5 steps): 17 s on 4 vCPUs (AMD EPYC 9R45).", "r²SCAN relaxation, 3 runs (spin-polarised): from 15 s (16 atoms, 128 k-points, 5 steps) to 33 s (16 atoms, 400 k-points, 5 steps) on 16 vCPUs (AMD EPYC), summing to 72 s.", "r²SCAN single point with band energies (16 atoms, 400 k-points, bands at 166 k-points, spin-polarised): 2.5 min on 16 vCPUs (Intel Xeon).", "r²SCAN single point with density of states (16 atoms, 90 k-points, 720-point k-mesh for the density of states, spin-polarised): 30 s on 16 vCPUs (AMD EPYC).", "r²SCAN+SOC single point with density of states (16 atoms, 90 k-points, 720-point k-mesh for the density of states): 7.7 min on 16 vCPUs (Intel Xeon).", "Together these used 3.8 vCPU-hours."]}}